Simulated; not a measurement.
{"formula": "HgIn2Se3S", "space_group": "P1", "property": "orbital make-up of the electronic states", "method": {"name": "r²SCAN+rVV10, with Löwdin's projections of the states", "program": "our DFT code", "known_error": "In our tests on 61 crystals, our DFT code and VASP agreed within 0.05 eV on a centre and 1 point on a share nine times in ten, but another choice of orbitals often changes a share by 10 to 60% of itself, and typically moves a centre by 0.1 eV, or by 0.3 for an early metal's d and 0.7 for a metal's p."}, "notes": ["Our DFT code projects the states on free atoms' orbitals, made orthogonal by Löwdin's method, and our own script averages over energy, so counts and shares are approximate.", "A shell's centre is the mean energy of the middle 80% of its filled states, over all its element's atoms, and its marks are the means around their 10% and 90% points. Its count includes its share of the bonds, so a formally empty shell has one too.", "Energies are from the valence-band top, and states are counted down to −17 eV. A shell may have gaps between its marks, so its centre is a mean and needn't be a level. Weight in a distant band can pull a mark far out, and the centre too.", "The shares of the highest filled and the lowest empty state are means over any states that are degenerate with them. Those within 0.3 eV can differ, since a flatter band nearby can outweigh that state.", "The rest of the states lies in shells that aren't named, such as most elements' outer s, or in no orbital, as between the atoms. Most metals' empty p shells aren't projected on, so their neighbours' counts and shares take in part of that weight.", "These states are calculated without spin–orbit coupling, which would split Hg 5d, In 5p and Se 4p.", "The remaining notes are on the crystal's structure and ground state.", "Without spin–orbit coupling, a narrow gap in r²SCAN+rVV10 of a compound of Sb, Te, Hg or Tl can be too wide as well as too narrow."], "structure": {"cell": {"a": 5.815, "b": 5.837, "c": 7.047, "alpha": 65.5, "beta": 65.67, "gamma": 89.54}, "sites": [["Hg", "1a", 0, 0, 0], ["In", "1a", 0.2484, 0.7509, 0.5065], ["In", "1a", 0.4924, 0.5039, 1.0007], ["Se", "1a", 0.0859, 0.1399, 0.2827], ["Se", "1a", 0.6266, 0.5799, 0.2812], ["Se", "1a", 0.8568, 0.3732, 0.7209], ["S", "1a", 0.3952, 0.8861, 0.7366]], "relaxed_in": "r²SCAN+rVV10", "starting_structure": "a calculated one from the Open Quantum Materials Database"}, "values": {"filled_shells": {"Hg 5d": {"electrons_per_atom": 10.0, "centre_eV": -6.29, "lower_mark_eV": -6.5, "upper_mark_eV": -5.0}, "In 5s": {"electrons_per_atom": 1.0, "centre_eV": -5.93, "lower_mark_eV": -12.7, "upper_mark_eV": -3.5}, "In 5p": {"electrons_per_atom": 1.6, "centre_eV": null, "lower_mark_eV": null, "upper_mark_eV": -1.3}, "Se 4p": {"electrons_per_atom": 4.6, "centre_eV": -2.1, "lower_mark_eV": -5.2, "upper_mark_eV": -0.5}, "S 3p": {"electrons_per_atom": 4.7, "centre_eV": -2.35, "lower_mark_eV": -5.4, "upper_mark_eV": -0.7}}, "shares_within_0.3_eV_of_the_valence_band_top_percent": {"Se 4p": 74, "S 3p": 16, "Hg 5d": 4, "In 5p": 2, "the rest": 4}, "shares_within_0.3_eV_of_the_conduction_band_bottom_percent": {"Se 4p": 29, "In 5s": 27, "S 3p": 7, "In 5p": 1, "the rest": 36}, "shares_of_the_highest_filled_state_percent": {"Se 4p": 72, "S 3p": 19, "Hg 5d": 4, "In 5p": 2, "the rest": 3}, "shares_of_the_lowest_empty_state_percent": {"In 5s": 30, "Se 4p": 25, "S 3p": 5, "the rest": 39}}, "ground_state": {"method": "r²SCAN+rVV10", "program": "our DFT code", "energy_above_hull_meV_per_atom": 16, "magnetic_order": "none"}, "notes_on_the_results": {"notes": ["Part of In 5p lies far down, among the s bands, which pull its lower mark down to −12.5 eV, and can pull its centre too, which comes out at −5.17 eV, so neither is given as a value."]}, "run_times": {"this_property": ["Our DFT code, r²SCAN+rVV10 single point with density of states (7 atoms, 5×5×5 k-mesh, 1,210-point k-mesh for the density of states): 1.9 min on 16 vCPUs (Intel Xeon)."]}}